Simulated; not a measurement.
{"formula": "La2Fe2P2N", "space_group": "C2/m", "property": "relaxed structure and formation energy", "method": {"name": "r²SCAN", "program": "dft", "known_error": "On magnetic metals in our tests, it missed measured formation enthalpies by 0.08 eV per atom and volumes by 2% on average. Its competing phases and elements may have used any of our builds. Put on one zero, their energies agreed within 0.13 meV per atom in nine of ten, but about one magnetic run in fifty ended in another state."}, "notes": ["A learned potential took the relaxation's first steps, and DFT finished it. No distortion of lower symmetry was looked for, except any that an order of spins or orbitals brings, so the crystal may be unstable against one.", "The hull is built from a list of measured and predicted phases of these elements, in the same method. Most of those were relaxed by a learned potential and then loosely by DFT, which in a few left the potential's cell as it was.", "In our tests the cohesive energies of 22 transition metals missed by 0.4 eV per atom on average, and a compound carries its elements' errors in proportion.", "The states at the Fermi level are averaged over about 0.1 eV.", "Our list of phases has no other structure of this formula, so none was compared.", "r²SCAN can give a metal moments that are too large, or that the real one lacks, and can choose the wrong order.", "r²SCAN puts the magnetic metals Cr, Fe and Co too low in energy beside many of their compounds, so this crystal's energy above the hull may be too high."], "caution": "Some of these results are doubtful; see the notes after them.", "values": {"formation_energy_eV_per_atom": -1.11, "energy_above_hull_meV_per_atom": 67, "cohesive_energy_eV_per_atom": 5.22, "band_gap_eV": 0.0, "states_at_fermi_level_per_eV_per_atom": 0.46, "unenhanced_sommerfeld_coefficient_mJ_per_K2_per_mol_of_atoms": 1.09, "density_g_per_cm3": 6.31, "volume_Å3_per_atom": 17.5, "magnetic_order": "antiferromagnetic", "kind_of_order_is_decided_in_this_method": true, "net_moment_μB_per_formula_unit": 0.0, "dimensions_of_bonding": 3, "is_polar": false, "nearest_neighbours_Å": {"Fe–N": 1.89, "Fe–P": 2.29, "La–N": 2.64}, "neighbours": {"La": "2 N at 2.64 Å (93° apart), 5 P (1 at 2.99, 2 at 3.15 and 2 at 3.19 Å), 6 Fe at 3.18 to 3.63 Å and 4 La (1 at 3.59, 1 at 3.63 and 2 at 3.82 Å) [1 more P at 3.81 Å]", "Fe": "1 N at 1.89 Å, 3 P (2 at 2.29 and 1 at 2.37 Å), 2 Fe at 2.82 Å and 5 La (2 at 3.18, 2 at 3.30 and 1 at 3.41 Å) [FeNP₃ tetrahedron, angles 106 to 113°]", "P": "3 Fe (2 at 2.29 and 1 at 2.37 Å) and 5 La (1 at 2.99, 2 at 3.15 and 2 at 3.19 Å)", "N": "2 Fe at 1.89 Å (180° apart) and 4 La at 2.64 Å"}, "lowest_mixture_of_other_formulas": [{"formula": "LaP", "space_group": "Fm-3m", "share_of_atoms": 0.429, "formation_energy_eV_per_atom": -1.823, "structure_is_from": "the Materials Project"}, {"formula": "Fe", "share_of_atoms": 0.257}, {"formula": "La2P3N7", "space_group": "C2/c", "share_of_atoms": 0.171, "formation_energy_eV_per_atom": -1.26, "structure_is_by_analogy": true}, {"formula": "La3Fe2P2N3", "space_group": "I4/mmm", "share_of_atoms": 0.143, "formation_energy_eV_per_atom": -1.264, "structure_is_by_analogy": true}], "energy_above_that_mixture_meV_per_atom": 67}, "structure": {"cell": {"a": 11.055, "b": 3.824, "c": 6.931, "beta": 123.29}, "sites": [["La", "4i", 0.4452, 0, 0.7002], ["Fe", "4i", 0.1928, 0, 0.0783], ["P", "4i", 0.1858, 0, 0.7311], ["N", "2a", 0, 0, 0]], "relaxed_in": "r²SCAN", "before_relaxation": {"source": "a calculated one, made by putting other elements into a structure from the Materials Project or the Crystallography Open Database and relaxing it with the learned potential PET-OMat", "space_group": "C2/m", "cell": {"a": 10.834, "b": 3.793, "c": 6.868, "beta": 124.17}, "sites": [["La", "4i", 0.441, 0, 0.6936], ["Fe", "4i", 0.1897, 0, 0.0699], ["P", "4i", 0.1907, 0, 0.7441], ["N", "2a", 0, 0, 0]]}}, "notes_on_the_results": {"notes": ["Through its 5 P and 2 N, La shares faces with 3 La, edges with 5 La and 6 Fe, and corners with 6 La and 7 Fe. Through its 3 P and 1 N, Fe shares edges with 6 La and 2 Fe, and corners with 7 La and 3 Fe (Fe–N/P–Fe 113 to 180°).", "The formation energy is relative to double hcp La, ferromagnetic bcc Fe, black P (measured enthalpies usually start from red P or else from white P, which lies higher) and N₂ molecules.", "In its magnetic order, a distortion strains the crystal by up to 0.6% and shifts atoms by up to 0.02 Å, which is averaged out in the structure that is given."]}, "run_times": {"relaxation_and_ground_state": ["r²SCAN single point, 14 runs (7 atoms): from 10 s to 30 s (both of those: 288 k-points, spin-polarised, light settings) on 4 vCPUs (AMD EPYC), summing to 3.9 min.", "r²SCAN single point, 21 runs (spin-polarised): from 6 s (14 atoms, 150 k-points, light settings) to 37 s (14 atoms, 384 k-points) on 16 vCPUs (AMD EPYC), summing to 4.9 min.", "r²SCAN relaxation, 12 runs: from 13 s (7 atoms, 360 k-points, 5 steps) to 91 s (28 atoms, 90 k-points, spin-polarised, 7 steps) on 16 vCPUs (AMD EPYC), summing to 7.2 min.", "r²SCAN single point with band energies (14 atoms, 384 k-points, bands at 533 k-points, spin-polarised): 78 s on 16 vCPUs (AMD EPYC).", "Together these used 3.8 vCPU-hours."]}}